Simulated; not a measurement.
{"formula": "Ni2VGa", "space_group": "Fm-3m", "property": "formation and cohesive energy", "units": {"formation energy": "eV per atom", "cohesive energy": "eV per atom"}, "notes": ["The measured volume is a single paper's, mostly at room temperature, and other papers' can differ from it by 1 or 2%.", "These energies are for 0 K, without zero-point motion, and without spin–orbit coupling unless their method names it.", "The starting structure is a measured one from the Crystallography Open Database, with 4 atoms in the primitive cell.", "Each ground state has the lowest of a few collinear magnetic orders, which needn't be the real crystal's.", "A method without structure_from relaxed the crystal itself. Its time sums all of its runs on this crystal, with any search of magnetic orders. A method with structure_from starts from that ground state, whose runs its time leaves out, and so does one with relaxed_again_from, which then relaxes the crystal by its own method. Runs on elements and free atoms, which many crystals share, are mostly left out too. Machines differ, so like runs' times can differ severalfold. K-points are counted before symmetry."], "notes_on_several_methods": [{"methods": ["HSE06", "HSE06+D3", "HSEsol", "r²SCAN0"], "note": "Elemental Ni's magnetic order and energy are in doubt, since its d orbitals have several states. In our tests in HSE06, a ferromagnet of lower symmetry lay 0.05 eV per atom below the cubic one that was compared."}], "calculated": {"learned potentials": [{"method": "MACE-MPA-0 (a learned potential that was trained on PBE), at its own relaxed structure and not DFT's", "program": "UPET 0.3.1; MACE 0.3.16; ASE 3.30", "values": {"formation energy": -0.277}, "vCPU_hours": 0.73, "longest_run": "The learned potentials MACE-MPA-0, PET-MAD, PET-OMat and PET-OMATPES, relaxation in each (22 atoms): 52 s on 4 vCPUs (AMD EPYC)", "time_is_shared_with": ["PET-OMATPES", "PET-OMat"]}, {"method": "PET-OMat (a learned potential that was trained on PBE), at its own relaxed structure and not DFT's", "program": "UPET 0.3.1; MACE 0.3.16; ASE 3.30", "values": {"formation energy": -0.278}, "vCPU_hours": 0.73, "longest_run": "The learned potentials MACE-MPA-0, PET-MAD, PET-OMat and PET-OMATPES, relaxation in each (22 atoms): 52 s on 4 vCPUs (AMD EPYC)", "time_is_shared_with": ["PET-OMATPES", "MACE-MPA-0"]}, {"method": "PET-OMATPES (a learned potential that was trained on r²SCAN), at its own relaxed structure and not DFT's", "program": "UPET 0.3.1; MACE 0.3.16; ASE 3.30", "values": {"formation energy": -0.289}, "vCPU_hours": 0.73, "longest_run": "The learned potentials MACE-MPA-0, PET-MAD, PET-OMat and PET-OMATPES, relaxation in each (22 atoms): 52 s on 4 vCPUs (AMD EPYC)", "time_is_shared_with": ["PET-OMat", "MACE-MPA-0"]}], "the local density approximation": [{"method": "LDA", "program": "our DFT code", "notes": ["Its PAW files were made for PBE, and in tests two programs' LDA formation energies typically differed by 0.01 eV per atom, and by 0.02 in oxides."], "values": {"formation energy": -0.327}, "volume_above_measured_percent": -7.2, "magnetic_order": "none", "vCPU_hours": 0.16, "longest_run": "Our DFT code, LDA single point (8 atoms, 512 k-points, spin-polarised, light settings): 16 s on 4 vCPUs (Intel Xeon)"}], "GGAs": [{"method": "AM05", "program": "VASP 6.6.1", "values": {"formation energy": -0.326}, "volume_above_measured_percent": -4.4, "magnetic_order": "none"}, {"method": "BLYP", "program": "our DFT code", "values": {"formation energy": -0.208}, "volume_above_measured_percent": 4.3, "magnetic_order": "none", "vCPU_hours": 0.16, "longest_run": "Our DFT code, BLYP single point (8 atoms, 432 k-points, spin-polarised, light settings): 17 s on 4 vCPUs (Intel Xeon)"}, {"method": "PBE", "program": "VASP 6.6.1", "values": {"formation energy": -0.284}, "volume_above_measured_percent": 0.0, "magnetic_order": "none"}, {"method": "PBE", "program": "our DFT code", "values": {"formation energy": -0.285}, "volume_above_measured_percent": -0.1, "magnetic_order": "none", "vCPU_hours": 0.13, "longest_run": "Our DFT code, PBE single point (8 atoms, 432 k-points, spin-polarised, light settings): 12 s on 4 vCPUs (Intel Xeon)"}, {"method": "PBEsol", "program": "our DFT code", "values": {"formation energy": -0.316}, "volume_above_measured_percent": -4.2, "magnetic_order": "none", "vCPU_hours": 0.17, "longest_run": "Our DFT code, PBEsol single point (8 atoms, 432 k-points, spin-polarised, light settings): 15 s on 4 vCPUs (Intel Xeon)"}, {"method": "PBEsol", "program": "VASP 6.6.1", "values": {"formation energy": -0.315}, "volume_above_measured_percent": -4.0, "magnetic_order": "none"}, {"method": "revPBE", "program": "our DFT code", "values": {"formation energy": -0.275}, "volume_above_measured_percent": 1.7, "magnetic_order": "none", "vCPU_hours": 0.18, "longest_run": "Our DFT code, revPBE single point (8 atoms, 432 k-points, spin-polarised, light settings): 20 s on 4 vCPUs (Intel Xeon)"}, {"method": "RPBE", "program": "our DFT code", "values": {"formation energy": -0.271}, "volume_above_measured_percent": 2.5, "magnetic_order": "none", "vCPU_hours": 0.18, "longest_run": "Our DFT code, RPBE single point (8 atoms, 432 k-points, spin-polarised, light settings): 18 s on 4 vCPUs (Intel Xeon)"}], "GGAs with dispersion forces": [{"method": "BEEF-vdW", "program": "VASP 6.6.1", "values": {"formation energy": -0.266}, "volume_above_measured_percent": 1.3, "magnetic_order": "none"}, {"method": "optB86b-vdW", "program": "VASP 6.6.1", "values": {"formation energy": -0.293}, "volume_above_measured_percent": -2.3, "magnetic_order": "none"}, {"method": "optB88-vdW", "program": "VASP 6.6.1", "values": {"formation energy": -0.268}, "volume_above_measured_percent": -0.6, "magnetic_order": "none"}, {"method": "PBE+D3", "program": "our DFT code", "values": {"formation energy": -0.314}, "volume_above_measured_percent": -3.7, "magnetic_order": "none", "vCPU_hours": 0.16, "longest_run": "Our DFT code, PBE+D3 single point (8 atoms, 432 k-points, spin-polarised, light settings): 17 s on 4 vCPUs (Intel Xeon)"}, {"method": "rev-vdW-DF2", "program": "VASP 6.6.1", "values": {"formation energy": -0.287}, "volume_above_measured_percent": -1.9, "magnetic_order": "none"}, {"method": "revPBE+D3", "program": "our DFT code", "values": {"formation energy": -0.33}, "volume_above_measured_percent": -5.3, "magnetic_order": "none", "vCPU_hours": 0.16, "longest_run": "Our DFT code, revPBE+D3 single point (8 atoms, 432 k-points, spin-polarised, light settings): 15 s on 4 vCPUs (Intel Xeon)"}, {"method": "rVV10", "program": "VASP 6.6.1", "values": {"formation energy": -0.249}, "volume_above_measured_percent": 1.2, "magnetic_order": "none"}, {"method": "vdW-DF-cx", "program": "VASP 6.6.1", "values": {"formation energy": -0.308}, "volume_above_measured_percent": -3.5, "magnetic_order": "none"}, {"method": "vdW-DF2", "program": "VASP 6.6.1", "values": {"formation energy": -0.163}, "volume_above_measured_percent": 7.0, "magnetic_order": "none"}, {"method": "vdW-DF3-opt2", "program": "VASP 6.6.1", "values": {"formation energy": -0.289}, "volume_above_measured_percent": -2.3, "magnetic_order": "none"}, {"method": "BEEF-vdW, with its ensemble's spread", "program": "VASP 6.6.1", "relaxed_again_from": "r²SCAN", "uncertainty_of_the_calculation": {"formation energy": 0.06}, "values": {"formation energy": -0.266}}], "meta-GGAs": [{"method": "LAK", "program": "VASP 6.6.1", "values": {"formation energy": -0.217}, "volume_above_measured_percent": 0.9, "magnetic_order": "none", "notes_on_the_results": {"notes": ["Its formation energy is from ferromagnetic fcc Ni (space group Fm-3m), bcc V (space group Im-3m, antiferromagnetic in LAK, unlike the real metal) and α-Ga (space group Cmce)."]}}, {"method": "MS2", "program": "VASP 6.6.1", "values": {"formation energy": -0.318}, "volume_above_measured_percent": -3.8, "magnetic_order": "none"}, {"method": "OFR2", "program": "VASP 6.6.1", "notes": ["In our tests this functional took one or more elements, which it isn't run on, to energies that seem too low by over 0.1 eV per atom. A compound could do the same."], "values": {"formation energy": -0.299}, "volume_above_measured_percent": -4.1, "magnetic_order": "none"}, {"method": "revTPSS", "program": "VASP 6.6.1", "notes": ["In our tests this functional took one or more elements, which it isn't run on, to energies that seem too low by over 0.1 eV per atom. A compound could do the same."], "values": {"formation energy": -0.337}, "volume_above_measured_percent": -4.2, "magnetic_order": "none"}, {"method": "r²SCAN", "program": "our DFT code", "values": {"formation energy": -0.304, "cohesive energy": 4.51}, "volume_above_measured_percent": -3.3, "magnetic_order": "none", "vCPU_hours": 0.38, "longest_run": "Our DFT code, r²SCAN single point (8 atoms, 432 k-points, spin-polarised, light settings): 27 s on 4 vCPUs (Intel Xeon)"}, {"method": "r²SCAN", "program": "VASP 6.6.1", "values": {"formation energy": -0.303, "cohesive energy": 4.49}, "volume_above_measured_percent": -3.4, "magnetic_order": "none"}, {"method": "r²SCAN", "program": "ABINIT 10.8.3", "values": {"formation energy": -0.303}, "volume_above_measured_percent": -2.8, "magnetic_order": "none"}, {"method": "r²SCAN+D3", "program": "our DFT code", "values": {"formation energy": -0.319}, "volume_above_measured_percent": -4.9, "magnetic_order": "none", "vCPU_hours": 0.22, "longest_run": "Our DFT code, r²SCAN+D3 single point (8 atoms, 432 k-points, spin-polarised, light settings): 26 s on 4 vCPUs (Intel Xeon)"}, {"method": "r²SCAN+D4", "program": "our DFT code", "values": {"formation energy": -0.317}, "volume_above_measured_percent": -4.2, "magnetic_order": "none", "vCPU_hours": 0.36, "longest_run": "Our DFT code, r²SCAN+D4 single point (8 atoms, 432 k-points, spin-polarised, light settings): 27 s on 4 vCPUs (Intel Xeon)"}, {"method": "r²SCAN+rVV10", "program": "our DFT code", "values": {"formation energy": -0.314, "cohesive energy": 4.76}, "volume_above_measured_percent": -4.2, "magnetic_order": "none", "vCPU_hours": 0.28, "longest_run": "Our DFT code, r²SCAN+rVV10 single point (8 atoms, 432 k-points, spin-polarised, light settings): 29 s on 4 vCPUs (Intel Xeon)"}, {"method": "r²SCAN-L", "program": "VASP 6.6.1", "notes": ["In our tests this functional took one or more elements, which it isn't run on, to energies that seem too low by over 0.1 eV per atom. A compound could do the same."], "values": {"formation energy": -0.265}, "volume_above_measured_percent": -1.8, "magnetic_order": "none"}], "hybrid functionals": [{"method": "HSE06", "program": "our DFT code", "values": {"formation energy": -0.344}, "volume_above_measured_percent": 1.2, "magnetic_order": "ferromagnetic", "vCPU_hours": 3.3, "longest_run": "Our DFT code, HSE06 relaxation (4 atoms, 8×8×8 k-mesh, spin-polarised, 5 steps): 5.9 min on 16 vCPUs (AMD EPYC)", "notes_on_the_results": {"notes": ["Its formation energy is from fcc Ni (space group Fm-3m, antiferromagnetic in the lowest state that our search found in HSE06, unlike the real metal), bcc V (space group Im-3m, ferromagnetic in the lowest state that our search found in HSE06, unlike the real metal; the moments lower it by about 35 meV per atom) and α-Ga (space group Cmce)."]}}, {"method": "HSE06+D3", "program": "our DFT code", "values": {"formation energy": -0.376}, "volume_above_measured_percent": -3.7, "magnetic_order": "ferromagnetic", "vCPU_hours": 4.0, "longest_run": "Our DFT code, HSE06+D3 relaxation (4 atoms, 8×8×8 k-mesh, spin-polarised, 4 steps): 4.7 min on 16 vCPUs (AMD EPYC)", "notes_on_the_results": {"notes": ["Its formation energy is from ferromagnetic fcc Ni (space group Fm-3m), bcc V (space group Im-3m, ferromagnetic in the lowest state that our search found in HSE06+D3, unlike the real metal; the moments lower it by about 35 meV per atom) and α-Ga (space group Cmce)."]}}, {"method": "HSEsol", "program": "our DFT code", "values": {"formation energy": -0.354}, "volume_above_measured_percent": -5.2, "magnetic_order": "ferromagnetic", "vCPU_hours": 4.0, "longest_run": "Our DFT code, HSEsol single point (4 atoms, 8×8×8 k-mesh, spin-polarised): 4.9 min on 16 vCPUs (Intel Xeon)", "notes_on_the_results": {"notes": ["Its formation energy is from ferromagnetic fcc Ni (space group Fm-3m), bcc V (space group Im-3m, ferromagnetic in the lowest state that our search found in HSEsol, unlike the real metal) and α-Ga (space group Cmce)."]}}, {"method": "r²SCAN0", "program": "our DFT code", "values": {"formation energy": -0.472}, "volume_above_measured_percent": 2.8, "magnetic_order": "ferromagnetic", "vCPU_hours": 4.3, "longest_run": "Our DFT code, r²SCAN0 relaxation (4 atoms, 8×8×8 k-mesh, spin-polarised, 7 steps): 7.8 min on 16 vCPUs (AMD EPYC)", "notes_on_the_results": {"notes": ["Its formation energy is from fcc Ni (space group Fm-3m, antiferromagnetic in the lowest state that our search found in r²SCAN0, unlike the real metal), bcc V (space group Im-3m, ferromagnetic in the lowest state that our search found in r²SCAN0, unlike the real metal) and α-Ga (space group Cmce)."]}}], "the RPA": [{"method": "RPA", "program": "VASP 6.6.1", "structure_from": "r²SCAN", "uncertainty_of_the_calculation": {"formation energy": 0.04}, "notes": ["The RPA's orbitals, r²SCAN's and not PBEsol's, were chosen here partly because they matched measured energies and volumes slightly better, in tests that may have included this crystal."], "values": {"formation energy": -0.31}}]}, "without_a_value": [{"methods": ["PBE+U in our DFT code"], "why": "Our set-up doesn't run it: PBE+U's Hubbard U and elements' energies were fitted to oxides, and don't hold in an alloy."}, {"methods": ["SCAN in VASP"], "why": "Our set-up doesn't run it."}, {"methods": ["AFQMC on cohesion, on r²SCAN in our DFT code"], "why": "Our set-up doesn't run it: This set-up of AFQMC has no energy for a free atom of Ni."}, {"methods": ["diffusion Monte Carlo on cohesion, on r²SCAN in our DFT code"], "why": "Our set-up doesn't run it: As it's set up here, diffusion Monte Carlo takes only an insulator without moments, and this crystal isn't one."}]}